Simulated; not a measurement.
{"formula": "Zr6In5Sn", "space_group": "Immm", "property": "orbital make-up of the electronic states", "method": {"name": "r²SCAN, with Löwdin's projections of the states", "program": "our DFT code", "known_error": "In our tests on 61 crystals, our DFT code and VASP agreed within 0.05 eV on a centre and 1 point on a share nine times in ten, but another choice of orbitals often changes a share by 10 to 60% of itself, and typically moves a centre by 0.1 eV, or by 0.3 for an early metal's d and 0.7 for a metal's p."}, "notes": ["Our DFT code projects the states on free atoms' orbitals, made orthogonal by Löwdin's method, and our own script averages over energy, so counts and shares are approximate.", "A shell's centre is the mean energy of the middle 80% of its filled states, over all its element's atoms, and its marks are the means around their 10% and 90% points. Its count includes its share of the bonds, so a formally empty shell has one too.", "Energies are from the Fermi level, and states are counted down to −17 eV. A shell may have gaps between its marks, so its centre is a mean and needn't be a level. Weight in a distant band can pull a mark far out, and the centre too.", "Densities of states are of both spins, and are converged to about 5%, except beside narrow peaks and in dips. Those at the Fermi level are averaged over about 0.1 eV, so beside a steep edge they take in its tail.", "The rest of the states lies in shells that aren't named, such as most elements' outer s, or in no orbital, as between the atoms. Most metals' empty p shells aren't projected on, so their neighbours' counts and shares take in part of that weight.", "These states are calculated without spin–orbit coupling, which would split In 5p and Sn 5p."], "values": {"filled_shells": {"Zr 4d": {"electrons_per_atom": 3.1, "centre_eV": -1.64, "lower_mark_eV": -4.8, "upper_mark_eV": -0.3}, "In 5s": {"electrons_per_atom": 1.1, "centre_eV": -6.19, "lower_mark_eV": -8.4, "upper_mark_eV": -2.9}, "In 5p": {"electrons_per_atom": 2.3, "centre_eV": -2.87, "lower_mark_eV": -6.8, "upper_mark_eV": -0.9}, "Sn 5s": {"electrons_per_atom": 1.3, "centre_eV": -8.11, "lower_mark_eV": -9.5, "upper_mark_eV": -4.4}, "Sn 5p": {"electrons_per_atom": 2.8, "centre_eV": -3.19, "lower_mark_eV": -6.1, "upper_mark_eV": -1.3}}, "states_at_the_fermi_level_per_eV_per_atom": 0.5, "mean_states_per_eV_per_atom_in_ranges_from_the_fermi_level": {"−1.5 to 0 eV": 0.72, "−0.3 to 0 eV": 0.6, "0 to 0.3 eV": 0.5, "0 to 1.5 eV": 0.59}, "shares_at_the_fermi_level_percent": {"Zr 4d": 77, "In 5p": 12, "In 5s": 3, "Sn 5p": 2, "the rest": 6}, "states_at_the_fermi_level_per_eV_per_atom_of_its_element": {"Zr 4d": 0.78, "In 5s": 0.031, "In 5p": 0.15, "Sn 5s": 0.026, "Sn 5p": 0.13}}, "structure": {"cell": {"a": 4.457, "b": 8.848, "c": 13.383}, "sites": [["Zr", "4g", 0, 0.2574, 0], ["Zr", "8l", 0, 0.2464, 0.3337], ["In", "2b", 0, 0.5, 0.5], ["In", "4i", 0, 0, 0.163], ["In", "4j", 0.5, 0, 0.3266], ["Sn", "2c", 0.5, 0.5, 0]], "relaxed_in": "r²SCAN", "starting_structure": "a calculated one from the Alexandria database"}, "ground_state": {"method": "r²SCAN", "program": "our DFT code", "energy_above_hull_meV_per_atom": 32, "magnetic_order": "none"}, "notes_on_the_results": {"notes": ["Within 1.5 eV of the Fermi level the density of states, per eV and atom and averaged over about 0.1 eV, is highest (0.92) at −0.70 eV. Within 1.5 eV of the Fermi level it is lowest (0.43) at +0.50 eV."]}, "run_times": {"this_property": ["Our DFT code, r²SCAN single point with density of states (12 atoms, 9×9×9 k-mesh, 17×17×17 k-mesh for the density of states): 1.7 min on 16 vCPUs (AMD EPYC)."]}}